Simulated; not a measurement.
{"step": "MoHCp(CO)2* → MoHCp(CO)* + CO*", "abbreviations": {"Cp": "cyclopentadienyl, C5H5"}, "face": "Mo(110)", "about": "Part of a network of reactions for the thermal atomic layer deposition of Mo on itself. The slab was cut from the crystal at rev-vdW-DF2's lattice (a = 3.149 Å), and is 6.7 Å thick, with its lowest 50% of atoms held. In rev-vdW-DF2's tests of this slab with Cl, CO and an adatom, a finer k-mesh than the energies' moved an energy of adsorption by up to 0.03 eV (1.5%), a wider cell (where the site was the same) by 0.02 eV (0.8%), and more held layers by 0.02 eV (0.9%), where the percentages are of those energies' mean size. ", "method": "Plane-wave PAW DFT in our DFT code. rev-vdW-DF2 made the structures and vibrations, from starts that learned potentials proposed, and r²SCAN+rVV10, optB88-vdW and RPBE are single points on those structures. optB88-vdW is close kin to rev-vdW-DF2, so their agreement shows little, and RPBE has no dispersion, so it binds large fragments too weakly. A star marks what is adsorbed. Each fragment is alone in its cell on a clean face, where a film that grows is crowded and rough. Energies are electronic, with no zero-point energy unless they say so. The slab is Mo100, with its lowest 50 atoms held, in a cell of 1.75 nm² by 25 Å, with a dipole correction. Its k-mesh is 2×2 shifted for structures and 3×3 for energies, which are extrapolated from a Gaussian smearing of 0.2 eV. Each energy had a search for lower electronic states. rev-vdW-DF2's also tested for a magnet, and the other methods have spin only where it found one. Wavenumbers are with the slab held still, so by the reduced mass the stretch of a bond to one of its atoms is too low, by up to about half where that atom is much the lighter. Reactants and products are each at their lowest found, and apart, from runs that aren't among those timed here. Atoms count as bonded within 1.22 times the sum of their covalent radii plus 0.1 Å, and hollows of different stacking aren't told apart.", "search": "The learned potential PET-MAD began 18 scans and 40 guesses with the bonds half made, and refined the lowest, which it also tried at 24 other places. Another learned potential climbed from 32 copies of the lowest tops. DFT tried 4 of the lowest paths, and a lower one may exist. Moves between sites and conformers are taken to be faster than the step. One calculator jumped between all these structures, which is the likely cause of any warning on its trajectory's energy.", "known_errors": ["Against 15 barriers of small molecules on Ru, Rh, Ir and NiAl, derived from measurements (three are those of functionals that match molecular beams, one of them RPBE), the mean absolute error was 0.41 eV (46% of the mean size) in rev-vdW-DF2, 0.50 (55%) in r²SCAN+rVV10, 0.35 (39%) in optB88-vdW and 0.16 (18%) in RPBE. On average rev-vdW-DF2 put the 7 from the gas 0.56 eV (77%) too low, the 5 splittings on the surface 0.29 eV (31%) too low and the 3 recombinations 0.28 eV (22%) too high. In rev-vdW-DF2, 29 differences between them of over 0.2 eV (0.87 on average) were 58% off, and 86% had the right sign. So rev-vdW-DF2 missed our pass mark (0.2 eV and 25%, with differences under 50% off and 85% right in sign). RPBE met it. Trends between faces are barely tested. No measured case had a halogen, a precursor or a large ligand, or was on Mo or a silicide.", "In all 26 whole reactions that were checked against tabulated enthalpies (of metal halides, carbonyls and RuO₄), all four methods put the way from the gaseous precursor to the film too far uphill, by a mean 1.6 to 1.9 eV a molecule (47% to 57% of the mean size). Their spread doesn't show this error, and how it's shared among the steps is unknown.", "A random 162 steps were searched again on PET-MAD alone, about three times as hard and from another seed. In rev-vdW-DF2 its top was over 0.1 eV lower (about 14% of a typical barrier) in 24, and that much higher in 11. Only 10 of the lower ones were converged saddles that lead to the products, and those were at most 0.5 eV lower.", "As a test of the program alone, VASP made r²SCAN+rVV10 single points on the same structures for 1099 steps of smaller fragments without spin. Its barriers differed from our DFT code's by a mean 0.004 eV (0.6% of their mean size), and by at most 0.03."], "outcome": "The top is a saddle that was converged on DFT's forces, with a negative curvature along its mode. DFT relaxations from its two sides gave the structures before and after it. Those could stop at 0.05 eV/Å, so either may be a shelf and no true minimum.", "top_above_the_reactants_eV": {"rev-vdW-DF2": 0.45, "r²SCAN+rVV10": 0.45, "optB88-vdW": 0.41, "RPBE": 0.41, "range": "0.04 eV, 9% of their mean size (0.04 eV without RPBE)"}, "reaction_energy_eV": {"rev-vdW-DF2": 0.32, "r²SCAN+rVV10": 0.26, "optB88-vdW": 0.24, "RPBE": 0.06, "range": "0.26 eV, 118% of their mean size (0.08 eV without RPBE)", "signs": "agree"}, "rates": {"about": "By transition-state theory, at kT/h over the highest in free energy of the top and the two sides, with no tunnelling, diffusion or count of equivalent paths. Where two fragments meet, a constant is per site, and is to be multiplied by both coverages. The adsorbate's atoms vibrate harmonically on a rigid slab, with imaginary modes and those under 50 cm⁻¹ raised to that, which understates the entropy of what is loosely bound.", "°C": [200, 300, 400], "forward": {"rev-vdW-DF2_zero_point_change_to_the_top_eV": -0.03, "rev-vdW-DF2_prefactor_over_the_top_at_300_°C_per_s": "6.8e+12", "log10_rate_constant_per_s": {"rev-vdW-DF2": [8.3, 9.2, 9.7], "r²SCAN+rVV10": [8.3, 9.2, 9.8], "optB88-vdW": [8.7, 9.5, 10.0], "RPBE": [8.8, 9.5, 10.1], "range": [0.5, 0.3, 0.4], "range_without_RPBE": [0.4, 0.3, 0.3]}}, "backward": {"rev-vdW-DF2_zero_point_change_to_the_top_eV": 0.0, "rev-vdW-DF2_prefactor_over_the_top_at_300_°C_per_s": "5.5e+11", "log10_rate_constant_per_s": {"rev-vdW-DF2": [10.4, 10.6, 10.8], "r²SCAN+rVV10": [9.7, 10.1, 10.3], "optB88-vdW": [9.9, 10.2, 10.5], "RPBE": [8.0, 8.6, 9.1], "range": [2.4, 2.0, 1.7], "range_without_RPBE": [0.7, 0.5, 0.5]}}}, "in_rev-vdW-DF2": {"apart": {"MoHCp(CO)2*": "Mo to 3 Mo; C to 3 Mo (×2); O to 2 Mo (×2); H to 2 Mo", "MoHCp(CO)*": "Mo to 4 Mo; C to 3 Mo; O to 2 Mo; H to 2 Mo", "CO*": "C to 2 Mo; O to 1 Mo"}, "along_the_path": {"before": {"eV_against_the_top_on_the_structures_mesh": -0.05, "parting_Mo1–C12_Å": 2.25, "bonded": "Mo to 4 Mo; C to 3 Mo (×2); O to 1 Mo; O to 2 Mo; H to 1 Mo"}, "top": {"eV_against_the_top_on_the_structures_mesh": 0.0, "parting_Mo1–C12_Å": 2.6, "bonded": "Mo to 4 Mo; C to 3 Mo (×2); O to 1 Mo; O to 2 Mo; H to 1 Mo"}, "after": {"eV_against_the_top_on_the_structures_mesh": -0.18, "parting_Mo1–C12_Å": 3.34, "bonded": "Mo to 4 Mo; C to 3 Mo (×2); O to 1 Mo; O to 2 Mo; H to 2 Mo"}}, "at_the_top": {"bonds_to_the_slab_Å": {"Mo1–Mo(s)": [2.65, 2.68, 2.99, 3.15], "C12–Mo(s)": [2.02, 2.24, 2.45], "O13–Mo(s)": [2.18], "C14–Mo(s)": [2.15, 2.23, 2.33], "O15–Mo(s)": [2.14, 2.39], "H16–Mo(s)": [1.93]}, "own_bonds_Å": {"Mo1–C2": 2.35, "Mo1–C4": 2.35, "C2–C4": 1.42, "Mo1–C6": 2.33, "C4–C6": 1.43, "Mo1–C8": 2.34, "C6–C8": 1.43, "Mo1–C10": 2.34, "C2–C10": 1.43, "C8–C10": 1.42, "Mo1–C12": 2.6, "C12–O13": 1.28, "Mo1–C14": 2.07, "C14–O15": 1.36, "Mo1–H16": 1.92}, "bader_charge_e": -2.07, "bader_charges_e": {"Mo1": 0.97, "C2": -0.12, "C4": -0.12, "C6": -0.12, "C8": -0.13, "C10": -0.13, "C12": -0.0, "O13": -1.1, "C14": -0.26, "O15": -1.07}, "work_function_eV": {"clean": 4.84, "with_it": 4.44}, "d_band_centre_of_the_bonded_atoms_when_clean_eV": -0.2, "largest_move_of_a_slab_atom_Å": 0.14, "wavenumbers_cm-1": "115i 57 63 83 140 146 154 182 217 275 298 336 339 353 354 368 422 468 515 534 585 588 797 800 816 822 835 892 902 969 991 1003 1034 1046 1051 1108 1244 1245 1285 1346 1351 1404 1418 3137 3142 3153 3154 3163", "structure_Å": "Mo1 0.00 0.00 2.14; C2 -1.17 -1.30 3.70; H3 -1.64 -2.24 3.42; C4 -1.77 -0.01 3.69; H5 -2.79 0.21 3.38; C6 -0.79 0.94 4.12; H7 -0.94 2.01 4.20; C8 0.41 0.23 4.43; H9 1.34 0.67 4.77; C10 0.18 -1.15 4.17; H11 0.90 -1.96 4.29; C12 0.82 -2.39 1.53; O13 0.44 -3.41 2.20; C14 -0.45 1.90 1.45; O15 -0.98 3.11 1.79; H16 1.82 0.27 1.60; Mo(s) -0.85 -1.41 0.03; Mo(s) -1.76 1.06 -0.03; Mo(s) 1.96 -1.45 0.14; Mo(s) 1.14 1.19 0.06; Mo(s) 0.13 -3.99 0.12; Mo(s) 0.16 3.68 0.07; Mo(s) -2.58 3.73 0.13"}}, "notes": ["Whatever has over nine atoms other than H is in a wider cell than the rest. Each energy is taken against its own cell's clean slab."], "run_times": ["a search for a fragment's poses with the learned potential PET-MAD (116 atoms): 342 s on 16 vCPUs (AMD EPYC).", "a search for a step's saddles with the learned potential PET-MAD (116 atoms): 1,263 s on 16 vCPUs (Intel Xeon).", "rev-vdW-DF2 search for a saddle and its ends in our DFT code, with the learned potential PET-MAD choosing the steps, 2 runs (116 atoms): 923 to 3,365 s each on 16 vCPUs (AMD EPYC).", "rev-vdW-DF2 relaxation of a slab in our DFT code (100 atoms): 112 s on 16 vCPUs (AMD EPYC).", "rev-vdW-DF2 single point on a slab in our DFT code, with a search for lower electronic states, 3 runs (100 to 116 atoms): 64 to 980 s each on 16 vCPUs (AMD EPYC, Intel Xeon).", "r²SCAN+rVV10 single point on a slab in our DFT code, with a search for lower electronic states, 2 runs (100 to 116 atoms): 253 to 311 s each on 16 vCPUs (AMD EPYC).", "optB88-vdW single point on a slab in our DFT code, with a search for lower electronic states, 2 runs (100 to 116 atoms): 78 to 376 s each on 16 vCPUs (AMD EPYC, Intel Xeon).", "RPBE single point on a slab in our DFT code, with a search for lower electronic states, 2 runs (100 to 116 atoms): 63 to 108 s each on 16 vCPUs (AMD EPYC).", "searches for saddles and their ends with a learned potential, and not DFT (116 atoms): 9 s on one shared H100.", "rev-vdW-DF2 force constants of an adsorbate by finite differences in our DFT code, 3 runs (116 atoms): 1,760 to 2,541 s each on 16 vCPUs (Intel Xeon)."]}